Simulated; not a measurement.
{"formula": "Sr2YbOsO6", "space_group": "P2_1/c", "property": "effective masses", "method": {"name": "r²SCAN without spin–orbit coupling or phonons, as the bare bands' conductivity masses, averaged over each edge's carriers at 300 K", "program": "The DFT code and BoltzTraP2 26.3.1"}, "notes": ["A carrier's mass is the harmonic mean over directions.", "The distance to the next band is the least at one k-point, among the states within 0.1 eV of the edge.", "Spin–orbit coupling on its heavy atoms can change the masses markedly.", "The moments are held in their order, which a real crystal may have lost at 300 K. Another order, even of nearly the same energy, can halve or double a heavy mass.", "Values are capped at 50 mₑ. A heavier mass is only rough, and the interpolation's noise can make it far too light.", "Coordinates of k are in the reciprocal axes of the conventional cell.", "The remaining notes are on the crystal's structure and ground state.", "r²SCAN binds trivalent Yb too weakly, by about 0.6 eV for each Yb atom beyond its usual error, and divalent YbCl₂ by 0.4, in our tests against measurement. It also puts Yb's filled 4f levels too high, which narrows the gap of a compound of divalent Yb or closes it.", "Beside the open 4f shell of trivalent Ce, Eu or Yb, the gap in r²SCAN usually opens at the 4f levels, and was 4 to 8 times too narrow in our tests on five oxides.", "The magnetic orders were compared without spin–orbit coupling, which is strong on Os, and can change which is lowest.", "r²SCAN can choose the wrong magnetic order, or give one to a crystal that really has none."], "caution": "Some of these results are doubtful; see the notes after them.", "structure": {"cell": {"a": 5.749, "b": 5.782, "c": 9.957, "beta": 125.15}, "sites": [["Sr", "4e", 0.2568, 0.0308, 0.7505], ["Yb", "2a", 0, 0, 0], ["Os", "2d", 0.5, 0, 0.5], ["O", "4e", 0.1961, 0.0146, 0.2644], ["O", "4e", 0.2665, 0.7029, 0.0353], ["O", "4e", 0.3351, 0.2301, 0.036]], "relaxed_in": "r²SCAN", "starting_structure": "a guess, made by putting other elements into another crystal's structure, and relaxing or resizing it with learned potentials"}, "values": {"electron_mass_mₑ": 8.8, "electron_masses_by_direction_mₑ": {"along b": 8.0, "at 10° from a": 8.8, "at 10° from the normal to the ab plane": 9.7}, "electron_density_of_states_mass_mₑ": 8.4, "effective_density_of_conduction_states_at_300_K_per_cm3": 6.1e+20, "conduction_bottom_at": "zone-boundary point k = (0, 0, 0.5)", "distance_to_the_next_conduction_band_of_its_spin_eV": 0.62, "hole_mass_mₑ": 3.7, "hole_masses_by_direction_mₑ": {"along b": 2.1, "along a": 3.0, "normal to the ab plane": "over 50"}, "hole_density_of_states_mass_mₑ": 4.9, "effective_density_of_valence_states_at_300_K_per_cm3": 2.7e+20, "valence_top_at": "zone-boundary point k = (0.5, 0.5, 0)", "distance_to_the_next_valence_band_of_its_spin_eV": 0.1}, "ground_state": {"method": "r²SCAN", "program": "dft", "energy_above_hull_meV_per_atom": 0, "magnetic_order": "antiferromagnetic"}, "notes_on_the_results": {"notes": ["The conduction band comes within 0.02 eV of its bottom at the zone-boundary point k = (0.5, 0.5, 0) too.", "Holes, whose edge lies at the zone-boundary point k = (0.5, 0.5, 0): 2.13 mₑ along b, 2.95 along a and 86 normal to the ab plane, with a harmonic mean of 3.66. Their density-of-states mass, with all bands and valleys, is 4.89 mₑ. At the edge's own wavevector, the next band of its spin lies 0.27 eV lower. Among the states within 0.1 eV of the edge, that vertical distance falls to about 0.10 eV.", "HSE06 puts a band edge in another valley, so the masses may differ from these.", "The gap of these bands, 0.23 eV, is well under HSE06's, 2.14, but HSE06 can overstate the gaps of such compounds, so either may be the nearer.", "The real crystal may be a metal, without these band edges."], "on_the_method": {"known_error": "We have no test on magnets or on bands as narrow as its electrons' and holes', whose masses depend strongly on the functional, and whose real carriers often hop as small polarons."}}, "run_times": {"this_property": ["r²SCAN single point with band energies, 5 runs (20 atoms, 150 k-points, spin-polarised): from 72 s (bands at 101 k-points) to 2.9 min (bands at 305 k-points) on 16 vCPUs (Intel Xeon), summing to 8.8 min.", "BoltzTraP2, band interpolation and Boltzmann transport (20 atoms, 8 bands, 516 irreducible k-points): 6 s on 4 vCPUs (AMD EPYC).", "Together these used 2.3 vCPU-hours."]}}